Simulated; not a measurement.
{"formula": "Sr2Cu(BO3)2", "space_group": "C2/m", "property": "lattice thermal conductivity", "of": {"temperature_K": 300}, "method": {"name": "the phonons' Boltzmann equation with three-phonon, four-phonon and isotope scattering but none by spins, and wave-like tunnelling between branches, on forces from r²SCAN", "program": "The DFT code, phono3py 4.13 and FourPhonon 1.3, with our own scripts for the force constants", "known_error": "In our test of r²SCAN near 300 K on 44 crystals that are bonded in three dimensions, it lay typically 13% above single crystals' measured values and 50% above polycrystals', and one in ten was off by a factor of 2. None of those was a metal or a magnet, or held hydrogen."}, "notes": ["The crystal is taken as perfectly ordered, and any mixing of its elements on one kind of site, as in a solid solution, would usually lower the conductivity, and greatly if their masses differ widely.", "The conductivity is a mean over directions, for the perfect lattice as it is at 0 K, whether or not that survives to this temperature.", "The force constants were fitted to the forces in 64 randomly displaced supercells, with Born charges found by perturbation theory with PBEsol+U, on the crystal as relaxed in that, with a U of 7 eV on Cu.", "The strongest bonds set the cubic forces' share, which says little of a loosely held atom.", "The carriers' medians are weighted by the heat that each mode carries, and that of the free path needn't be the product of the other two. These medians follow whichever modes still carry the heat, so more scattering can raise them.", "The carriers' speed along a direction is only its part that way, and the figures that name no direction are of the mean.", "Branches are counted from the lowest at each wavevector.", "The phonons' mesh has 810 wavevectors, and a listed mode's share of the heat is that of all its equivalent wavevectors together. The modes nearest Γ also stand for the longer waves that the mesh misses, so their shares, and those of the lowest frequencies, depend on the mesh. The four-phonon rates are sampled at random, so the lifetime and share of a mode that is scattered mostly that way can be far off.", "Tunnelling between branches is in the conductivity, and is left out of the shares of the heat and of the medians.", "An element's sites are numbered in the order in which the structure lists them.", "The heat capacity and the diffusivity too are the vibrations' alone.", "Wavevectors q are in the reciprocal axes of the conventional cell.", "The remaining notes are on the crystal's structure and ground state.", "r²SCAN can choose the wrong magnetic order, or give one to a crystal that really has none."], "caution": "The crystal's structure or ground state is in some doubt; see the notes after the results.", "values": {"conductivity_W_per_m_K": 3.4, "conductivity_by_axis_W_per_m_K": {"a": 1.8, "b": 4.7, "c": 3.4}, "principal_conductivities_W_per_m_K": [1.7, 3.8, 4.7], "isotopically_pure_conductivity_W_per_m_K": 3.5, "conductivity_in_100_nm_grains_W_per_m_K": 2.8, "conductivity_by_axis_within_one_100_nm_grain_W_per_m_K": {"a": 1.5, "b": 4.2, "c": 2.7}, "frequency_below_which_heat_is_carried_in_100_nm_grains_cm-1": {"50%": 82, "90%": 231}, "percent_of_heat_by_the_lowest_three_branches_in_100_nm_grains": 60, "lattice_thermal_diffusivity_mm2_per_s": 1.4, "isochoric_heat_capacity_MJ_per_m3_K": 2.39, "heat_carriers": {"median_free_path_nm": 9.7, "median_speed_km_per_s": 2.8, "median_lifetime_ps": 3.3, "percent_of_heat_capacity_that_carries_half_the_heat": 1.9}, "heat_carriers_along_the_best_direction": {"median_speed_km_per_s": 2.6, "median_lifetime_ps": 2.0, "percent_of_heat_capacity_that_carries_half_the_heat": 2.2}, "heat_carriers_along_the_worst_direction": {"median_speed_km_per_s": 1.6, "median_lifetime_ps": 3.3, "percent_of_heat_capacity_that_carries_half_the_heat": 1.0}, "frequency_below_which_heat_is_carried_cm-1": {"50%": 70, "90%": 212}, "percent_of_heat_by_frequency_cm-1": {"0 to 50": 27, "50 to 100": 38, "100 to 150": 15, "150 to 200": 8, "200 to 250": 5, "250 to 300": 2, "over 300": 5}, "percent_of_heat_by_branch": {"1": 15, "2": 26, "3": 26, "4": 4, "5": 3, "6": 4, "7 to 33": 22}, "modes_that_carry_the_most_heat": [{"branch": 3, "at": "q = (0, 0, 1/9)", "equivalent_wavevectors": 2, "frequency_cm-1": 42, "speed_km_per_s": 5.9, "lifetime_ps": 21, "percent_of_heat": 3.2}, {"branch": 3, "at": "q = (1/5, 0, 0)", "equivalent_wavevectors": 2, "frequency_cm-1": 35, "speed_km_per_s": 5.0, "lifetime_ps": 22, "percent_of_heat": 2.6}, {"branch": 2, "at": "q = (1/5, 1/9, 0)", "equivalent_wavevectors": 4, "frequency_cm-1": 35, "speed_km_per_s": 3.8, "lifetime_ps": 17, "percent_of_heat": 2.1}, {"branch": 3, "at": "q = (0, 1/9, 0)", "equivalent_wavevectors": 2, "frequency_cm-1": 59, "speed_km_per_s": 7.3, "lifetime_ps": 7.2, "percent_of_heat": 2.0}, {"branch": 3, "at": "q = (1/5, 0, −1/9)", "equivalent_wavevectors": 2, "frequency_cm-1": 32, "speed_km_per_s": 4.7, "lifetime_ps": 19, "percent_of_heat": 2.0}, {"branch": 1, "at": "q = (0, 0, 1/9)", "equivalent_wavevectors": 2, "frequency_cm-1": 18, "speed_km_per_s": 2.5, "lifetime_ps": 66, "percent_of_heat": 1.9}, {"branch": 3, "at": "q = (1/5, 1/9, −1/9)", "equivalent_wavevectors": 4, "frequency_cm-1": 65, "speed_km_per_s": 6.6, "lifetime_ps": 5.2, "percent_of_heat": 1.8}, {"branch": 3, "at": "q = (0, 1/9, 1/9)", "equivalent_wavevectors": 4, "frequency_cm-1": 66, "speed_km_per_s": 6.4, "lifetime_ps": 5.1, "percent_of_heat": 1.7}], "heat_capacity_weighted_anharmonic_linewidth_percent_of_frequency": 3.0, "cubic_forces_at_classical_thermal_displacements_percent_of_harmonic": 14, "four_phonon_percent_of_heat_carrying_phonons_scattering": 18, "tunnelling_percent_of_conductivity": 9}, "structure": {"cell": {"a": 9.948, "b": 4.978, "c": 5.874, "beta": 115.84}, "sites": [["Sr", "4i", 0.1987, 0, 0.6962], ["Cu", "2a", 0, 0, 0], ["B", "4i", 0.4762, 0, 0.235], ["O", "4i", 0.3283, 0, 0.1711], ["O", "8j", 0.0575, 0.2627, 0.2713]], "relaxed_in": "r²SCAN", "starting_structure": "a calculated one from the Alexandria database"}, "ground_state": {"method": "r²SCAN", "program": "dft", "energy_above_hull_meV_per_atom": 7, "magnetic_order": "antiferromagnetic"}, "notes_on_the_results": {"notes": ["The direction of the lowest principal value lies 1° from a.", "The forces are those of the antiferromagnetic state that was calculated, at 0 K. Its spins then have less symmetry than the crystal, so the fit averages the force constants over their domains, and misses the harmonic forces by 0.6%. Heat that the spins carry is left out, and so is their scattering of phonons. That scattering would lower the lattice's part, above all where the spins are disordered. In our test at 300 K, MnF₂, MnO and MnTe, and NiO and Fe₂O₃ with a U, came out at 0.7 to 1.4 times their measured conductivities, but Cr₂O₃ at 3.4 times.", "The conductivity would be 23% higher without four-phonon scattering, and 2% lower in the relaxation-time approximation.", "Our own correction for the longest sound waves, which phono3py's mesh samples poorly, gives 10% of the conductivity.", "The grains' walls are taken to scatter every phonon. The conductivity in grains includes 0.32 W/(m K) of tunnelling, which was calculated again with the walls' scattering added to the modes' widths. The values by axis within one grain include tunnelling.", "Tunnelling isn't calculated again for the mean values without four-phonon scattering and with one isotope of each element, but is held at 0.32 W/(m K).", "By the fitted force constants, the lowest optical mode at Γ is 103 cm⁻¹, with 90% of its kinetic energy on O (87% on O2); and the lowest mode of the waves that double the cell, at the zone-boundary point q = (1, 0, 0), is 42 cm⁻¹, with 57% of its kinetic energy on Sr and 43% on O (36% on O2). A mode can be low because its atoms are heavy, so these shares needn't show which atom is held most loosely.", "A separate calculation of its harmonic spectrum, by frozen waves, found no imaginary mode at its own wavevectors.", "The remaining notes are on the crystal's structure and ground state.", "The crystal lies 7 meV per atom above another structure of this formula, a measured one (COD 1510650) in space group P2_1/c.", "Without a U, the gap in r²SCAN of a compound with moments on an open d shell can be several times too narrow."]}, "run_times": {"this_property": ["Drawing of randomly displaced supercells: 2 s on 4 vCPUs (AMD EPYC).", "r²SCAN single point, 68 runs (spin-polarised): from 10 s (66 atoms, 2×2×2 k-mesh) to 90 s (110 atoms, 2×2×2 k-mesh) on 16 vCPUs, summing to 46 min.", "PBEsol+U single point, 4 runs (22 atoms, spin-polarised): from 9 s (24 k-points, light settings) to 17 s (36 k-points) on 4 vCPUs (Intel Xeon), summing to 50 s.", "PBEsol+U single point (22 atoms, 160 k-points, spin-polarised): 16 s on 16 vCPUs (AMD EPYC).", "PBEsol+U search for the lowest filling of the orbitals, 2 runs (22 atoms, 12 k-points, spin-polarised, light settings): 11 to 25 s each on 4 vCPUs (Intel Xeon).", "PBEsol+U relaxation (22 atoms, 36 k-points, spin-polarised, 9 steps): 22 s on 16 vCPUs (Intel Xeon).", "PBEsol+U single point with band energies, 2 runs (22 atoms, 160 k-points, spin-polarised): 46 s (bands at 51 k-points) and 66 s (bands at 143 k-points) on 16 vCPUs (Intel Xeon).", "PBEsol+U DFPT permittivity and Born charges with their ground state (22 atoms, 64 k-points, further k-points of its own for the field's response, spin-polarised): 2.0 min on 16 vCPUs (AMD EPYC).", "phono3py and FourPhonon, phonon Boltzmann transport with three-phonon scattering and randomly sampled four-phonon processes, after a fit of force constants to given forces (11 atoms, 810 three-phonon q-points): 4.8 min on 16 vCPUs (AMD EPYC).", "Together these used 15 vCPU-hours."]}}